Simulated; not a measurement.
{"formula": "Ti5TaSn2", "space_group": "I4/mmm", "property": "orbital make-up of the electronic states", "method": {"name": "r²SCAN, with Löwdin's projections of the states", "program": "our DFT code", "known_error": "In our tests on 61 crystals, our DFT code and VASP agreed within 0.05 eV on a centre and 1 point on a share nine times in ten, but another choice of orbitals often changes a share by 10 to 60% of itself, and typically moves a centre by 0.1 eV, or by 0.3 for an early metal's d and 0.7 for a metal's p."}, "notes": ["Our DFT code projects the states on free atoms' orbitals, made orthogonal by Löwdin's method, and our own script averages over energy, so counts and shares are approximate.", "A shell's centre is the mean energy of the middle 80% of its filled states, over all its element's atoms, and its marks are the means around their 10% and 90% points. Its count includes its share of the bonds, so a formally empty shell has one too.", "Energies are from the Fermi level, and states are counted down to −17 eV. A shell may have gaps between its marks, so its centre is a mean and needn't be a level. Weight in a distant band can pull a mark far out, and the centre too.", "Densities of states are of both spins, and are converged to about 5%, except beside narrow peaks and in dips. Those at the Fermi level are averaged over about 0.1 eV, so beside a steep edge they take in its tail.", "The rest of the states lies in shells that aren't named, such as most elements' outer s, or in no orbital, as between the atoms. Most metals' empty p shells aren't projected on, so their neighbours' counts and shares take in part of that weight.", "These states are calculated without spin–orbit coupling, which would split Sn 5p and Ta 5d.", "The remaining notes are on the crystal's structure and ground state.", "r²SCAN can give a metal moments that are too large, or that the real one lacks, and can choose the wrong order."], "caution": "The crystal's structure or ground state is in some doubt; see the notes after the results.", "values": {"filled_shells": {"Ti 3d": {"electrons_per_atom": 2.9, "centre_eV": -1.26, "lower_mark_eV": -3.3, "upper_mark_eV": -0.3}, "Ta 5d": {"electrons_per_atom": 4.2, "centre_eV": -1.36, "lower_mark_eV": -3.1, "upper_mark_eV": -0.4}, "Sn 5s": {"electrons_per_atom": 1.4, "centre_eV": -8.08, "lower_mark_eV": -9.8, "upper_mark_eV": -4.4}, "Sn 5p": {"electrons_per_atom": 3.1, "centre_eV": -3.1, "lower_mark_eV": -5.8, "upper_mark_eV": -0.8}}, "states_at_the_fermi_level_per_eV_per_atom": 0.73, "mean_states_per_eV_per_atom_in_ranges_from_the_fermi_level": {"−1.5 to 0 eV": 1.18, "−0.3 to 0 eV": 0.87, "0 to 0.3 eV": 0.84, "0 to 1.5 eV": 0.94}, "shares_at_the_fermi_level_percent": {"Ti 3d": 78, "Ta 5d": 9, "Sn 5p": 8, "the rest": 5}, "states_at_the_fermi_level_per_eV_per_atom_of_its_element": {"Ti 3d": 0.92, "Ta 5d": 0.5, "Sn 5s": 0.01, "Sn 5p": 0.23}}, "structure": {"cell": {"a": 4.857, "c": 12.275}, "sites": [["Ti", "2a", 0, 0, 0], ["Ti", "8g", 0, 0.5, 0.1194], ["Ta", "2b", 0, 0, 0.5], ["Sn", "4e", 0, 0, 0.2496]], "relaxed_in": "r²SCAN", "starting_structure": "a calculated one from the Alexandria database"}, "ground_state": {"method": "r²SCAN", "program": "our DFT code", "energy_above_hull_meV_per_atom": 69, "magnetic_order": "ferromagnetic", "kind_of_order_is_decided_in_this_method": false}, "notes_on_the_results": {"notes": ["Within 1.5 eV of the Fermi level the density of states, per eV and atom and averaged over about 0.1 eV, is highest (1.95) at −0.80 eV. It stays above half of that from −1.08 to −0.28 eV. Within 1.5 eV of the Fermi level it is lowest (0.61) at +0.80 eV.", "The remaining notes are on the crystal's structure and ground state.", "The magnetic order is undecided, since the lowest states are too close to rank with confidence."]}, "run_times": {"this_property": ["Our DFT code, r²SCAN single point with density of states (8 atoms, 8×8×8 k-mesh, 15×15×15 k-mesh for the density of states, spin-polarised): 54 s on 16 vCPUs (Intel Xeon)."]}}